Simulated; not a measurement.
{"formula": "SrLaBi2S6", "space_group": "P2_1/c", "property": "surface energy and band edges", "of": {"face": "(0 0 1)", "termination": "Bi (out of BiS), with S at 1.24 Å, S (out of BiS) at 1.58 Å and Sr at 2.04 Å beneath it as cut"}, "method": {"name": "r²SCAN+rVV10 on a slab, with HSE06 for the band edges that are marked so", "program": "dft", "known_error": "In our tests on ten faces, ionisation energies were on average 0.4 eV off in HSE06 and 0.8 in r²SCAN, and up to 1.1 and 1.7 too low (MgO), and seven faces' affinities 0.3 and 0.4 eV off on average, and up to 0.9 and 1.2; the surface energy is untested."}, "notes": ["The band edges given are the crystal's own.", "The surface stress is rough: in our test on one face of a metal, it went from 0.8 to 1.9 N/m with the mesh and the thickness.", "The cut isn't flat, but goes round some atoms.", "The cut breaks 9.7 Bi–S (2.77 to 3.10 Å) and 9.7 Sr–S (3.09 to 3.22 Å) bonds per nm², for the two new faces together.", "The slab is bare and stoichiometric. A learned potential (PET-OMat) chose its cut and starting positions, from which r²SCAN+rVV10 relaxed it, with its middle held. A reconstruction may have been missed.", "The remaining notes are on the crystal's structure and ground state.", "Without spin–orbit coupling, the gap in r²SCAN+rVV10 of a compound of Pb, Bi or Po can be far wider than the real one, as it is in PbTe and Bi₂Te₃.", "With spin–orbit coupling a gap in r²SCAN+rVV10 is usually too narrow, so it needn't be nearer the real one than the gap without."], "caution": "Some of these results are doubtful; see the notes after them.", "structure": {"cell": {"a": 4.177, "b": 14.772, "c": 16.105, "beta": 92.93}, "sites": [["Sr", "4e", 0.2079, 0.2216, 0.328], ["La", "4e", 0.1857, 0.1254, 0.5914], ["Bi", "4e", 0.2531, 0.6284, 0.4704], ["Bi", "4e", 0.2805, 0.5158, 0.7009], ["S", "4e", 0.1561, 0.5428, 0.2008], ["S", "4e", 0.1864, 0.085, 0.9102], ["S", "4e", 0.2342, 0.1749, 0.1331], ["S", "4e", 0.2866, 0.7093, 0.0288], ["S", "4e", 0.2997, 0.6717, 0.7779], ["S", "4e", 0.3431, 0.0118, 0.4473]], "relaxed_in": "r²SCAN+rVV10", "starting_structure": "a guess, made by putting other elements into another crystal's structure, and relaxing or resizing it with learned potentials", "slab": {"atoms": 80, "thickness_A": 32.2, "surface_cell": {"a": 4.18, "b": 14.77, "gamma": 90.0}}}, "values": {"surface_energy_J_per_m2": 0.81, "ionisation_energy_eV": 4.16, "electron_affinity_eV": 3.23, "ionisation_energy_hse06_eV": 4.25, "electron_affinity_hse06_eV": 2.91, "work_function_eV": 4.22, "gap_at_face_eV": 0.0, "tensile_surface_stress_averaged_over_directions_N_per_m": 0.8, "outer_atoms_move_out_from_slab_middle_A": {"Bi": 0.06}}, "ground_state": {"method": "r²SCAN+rVV10", "program": "dft", "energy_above_hull_meV_per_atom": 0, "magnetic_order": "none"}, "notes_on_the_results": {"notes": ["Relaxing moves S atoms by up to 1.3 Å, so the values are of a face that has rearranged, and may no longer end as it was cut.", "The surface energy isn't converged with thickness: a thinner slab gives 0.89 J/m².", "The face has states of its own at the Fermi level. Moments or a larger reconstruction could open a gap and lower the energy.", "HSE06 was run on a mesh that is coarse for a slab with no gap, so its band edges are less sure.", "The surface stress isn't converged with thickness: a thinner slab gives 0.4 N/m.", "The values leave out spin–orbit coupling, which takes the crystal's gap from 0.93 to 0.65 eV, and can move both band edges.", "Another cut of this face, which the learned potential puts about as low or lower, wasn't calculated to the end or failed a check.", "The remaining notes are on the crystal's structure and ground state.", "The ground state's band edges weren't searched for again with spin–orbit coupling, so its gap with that may be too wide."]}, "run_times": {"this_property": ["The learned potential PET-OMat, first guess at the structure, which DFT may not use (40 atoms): 15 s on 4 vCPUs (AMD EPYC).", "The learned potential PET-OMat, screening and relaxations of candidate slabs, 3 runs (at most 128 atoms): from 2.1 min (1 face) to 11 min (11 faces) on 16 vCPUs (AMD EPYC), summing to 15 min.", "r²SCAN+rVV10 single point, 21 runs: from 15 s (40 atoms, 42 k-points) to 9.8 min (80 atoms, 52 k-points, cell with vacuum) on 16 vCPUs, summing to 55 min.", "r²SCAN+rVV10 single point (160 atoms, 28 k-points, cell with vacuum): 16 min on 32 vCPUs (Intel Xeon).", "r²SCAN+rVV10 relaxation in a fixed cell, 8 runs (cell with vacuum): from 60 s (40 atoms, 12 k-points, 7 steps) to 4.3 min (80 atoms, 27 k-points, 7 steps) on 16 vCPUs, summing to 19 min.", "HSE06 single point with band energies (40 atoms, 6 k-points, bands at 4 k-points): 64 s on 32 vCPUs (Intel Xeon).", "r²SCAN+rVV10 single point with band energies, 2 runs: 15 s (40 atoms, 24 k-points, bands at 1 k-point) and 93 s (80 atoms, 14 k-points, bands at 16 k-points, cell with vacuum) on 16 vCPUs.", "HSE06 single point, 3 runs (40 atoms, cell with vacuum): from 96 s (10 k-points) to 6.7 min (4 k-points) on 16 vCPUs, summing to 14 min.", "Together these used 37 vCPU-hours.", "These runs were for 6 cuts of its faces together."]}}